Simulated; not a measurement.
{"formula": "InGaP2", "space_group": "I-42d", "property": "Seebeck coefficient against doping and temperature", "of": {"carriers": "holes"}, "method": {"name": "Boltzmann equation at a constant relaxation time, on HSE06's bands with spin–orbit coupling, as our own script fitted them to its levels and r²SCAN's", "program": "The DFT code and BoltzTraP2 26.3.1"}, "notes": ["BoltzTraP2 interpolated the bands from 241 k-points that symmetry leaves distinct, and misses further points near the edges by about 2 meV.", "Each mass is that of one parabolic band with as many holes and the same conductivity or Seebeck coefficient.", "The values without an axis are for grains of all orientations side by side.", "While one sign of carrier conducts, the coefficient depends on how the relaxation time changes with energy, and not on its length. The second set of values has scattering in proportion to the density of states, which in doped crystals missed measurements by more, nearly always falling short, and sometimes had the wrong sign.", "Doping only moves the Fermi level in the static crystal's bands, which is crude at 10²¹ per cm³. Phonon drag and polarons are left out, and whether the crystal can be so doped or so heated isn't calculated.", "The remaining notes are on the crystal's structure and ground state.", "The gap in r²SCAN is typically 20 to 30% too narrow, by our tests."], "caution": "Some of these results are doubtful; see the notes after them.", "values": {"net_doping_per_cm3": [1e+18, 1e+19, 1e+20, 1e+21], "seebeck_coefficient_microvolt_per_K": {"300 K": [502, 308, 145, 45], "600 K": [618, 421, 234, 85], "900 K": [679, 481, 288, 118]}, "seebeck_coefficient_with_scattering_by_density_of_states_microvolt_per_K": {"300 K": [412, 225, 86, 27], "600 K": [536, 341, 167, 53], "900 K": [606, 409, 222, 77]}, "seebeck_coefficient_by_axis_microvolt_per_K": {"a": {"300 K": [502, 309, 146, 45], "600 K": [619, 422, 235, 85], "900 K": [680, 482, 289, 118]}, "c": {"300 K": [500, 307, 143, 44], "600 K": [616, 419, 232, 84], "900 K": [677, 480, 286, 118]}}, "conductivity_over_relaxation_time_1e18_per_ohm_m_s": {"300 K": [0.055, 0.55, 5.3, 54], "600 K": [0.054, 0.54, 5.4, 54], "900 K": [0.054, 0.54, 5.3, 52]}, "conductivity_over_relaxation_time_by_axis_1e18_per_ohm_m_s": {"a": {"300 K": [0.054, 0.54, 5.2, 54], "600 K": [0.053, 0.53, 5.3, 53], "900 K": [0.053, 0.53, 5.3, 52]}, "c": {"300 K": [0.058, 0.57, 5.6, 55], "600 K": [0.056, 0.56, 5.5, 54], "900 K": [0.055, 0.55, 5.4, 53]}}, "fermi_level_below_the_valence_band_top_eV": {"300 K": [-0.07, -0.01, 0.07, 0.28], "600 K": [-0.22, -0.1, 0.04, 0.27], "900 K": [-0.39, -0.21, -0.02, 0.26]}, "conductivity_mass_in_electron_masses": {"300 K": [0.51, 0.51, 0.53, 0.52], "600 K": [0.52, 0.52, 0.52, 0.53], "900 K": [0.53, 0.53, 0.53, 0.54]}, "seebeck_mass_in_electron_masses": {"300 K": [1.1, 1.1, 1.3, 1.5], "600 K": [1.3, 1.3, 1.4, 1.5], "900 K": [1.4, 1.4, 1.4, 1.5]}, "highest_power_factor_over_relaxation_time_1e10_W_per_m_K2_s": {"300 K": 13, "600 K": 41, "900 K": 74}, "doping_at_that_power_factor_per_cm3": {"300 K": 4e+20, "600 K": 5e+20, "900 K": 8e+20}, "seebeck_coefficient_at_that_power_factor_microvolt_per_K": {"300 K": 84, "600 K": 121, "900 K": 135}, "with_a_coefficient_of_at_least_100_microvolt_per_K": {"highest_power_factor_over_relaxation_time_1e10_W_per_m_K2_s": {"300 K": 13}, "doping_at_that_power_factor_per_cm3": {"300 K": 2e+20}, "seebeck_coefficient_at_that_power_factor_microvolt_per_K": {"300 K": 101}}, "gap_of_these_bands_eV": 1.95}, "structure": {"cell": {"a": 5.69, "c": 11.279}, "sites": [["In", "4a", 0, 0, 0], ["Ga", "4b", 0, 0, 0.5], ["P", "8d", 0.2771, 0.25, 0.125]], "relaxed_in": "r²SCAN", "starting_structure": "a calculated one from the Alexandria database"}, "ground_state": {"method": "r²SCAN", "program": "dft", "energy_above_hull_meV_per_atom": 12, "magnetic_order": "none"}, "notes_on_the_results": {"notes": ["The bands are r²SCAN's, corrected by a fit to HSE06's own levels at 49 k-points. Near the edges the fit misses a point that is left out of it by about 3 meV, on average.", "The bands have a gap of 1.95 eV, against a gap of 1.57 eV in r²SCAN with spin–orbit coupling.", "Within 0.3 eV of their top, the valence bands have maxima at Γ (one valley, shared by 2 bands) and at Γ (one valley, 0.11 eV lower).", "The highest power factor is sought among the dopings of 10¹⁷ to 10²¹ per cm³ that give the coefficient the carriers' own sign, and leave the Fermi level within 0.5 eV of the gap. At 300 K its coefficient is under 100 μV/K in size, so the carriers' own conduction of heat would leave a poor thermoelectric.", "The remaining notes are on the crystal's structure and ground state.", "Learned potentials relaxed some other structures of this formula and put them higher, and DFT didn't calculate them, so one may still be lower."], "on_the_method": {"known_error": "In our only tests with gaps over 1 eV in r²SCAN, on three oxides and TiCoSb, whose gaps reach 2.2 eV, it fell short of all 14 measured coefficients, typically by a third."}}, "run_times": {"this_property": ["r²SCAN+SOC single point with band energies, 4 runs (8 atoms, 75 k-points): from 11 s (bands at 19 k-points) to 33 s (bands at 115 k-points) on 16 vCPUs (AMD EPYC), summing to 84 s.", "r²SCAN+SOC single point with band energies, 2 runs (8 atoms, 75 k-points): 21 s (bands at 8 k-points) and 24 s (bands at 11 k-points) on 4 vCPUs (AMD EPYC).", "Gaussian-process model of a hybrid's correction to the bands, 3 runs: 2 s each on 4 vCPUs (AMD EPYC), summing to 6 s.", "HSE06+SOC single point with band energies, 2 runs (8 atoms, 32 k-points, light settings): 2.9 min (bands at 18 k-points) and 3.2 min (bands at 23 k-points) on 16 vCPUs (AMD EPYC).", "BoltzTraP2, band interpolation and Boltzmann transport (8 atoms, 20 bands, 241 irreducible k-points): 12 s on 4 vCPUs (AMD EPYC).", "BoltzTraP2, band interpolation and search for valleys (8 atoms, 20 bands, 241 irreducible k-points): 13 s on 4 vCPUs (AMD EPYC).", "Together these used 2.1 vCPU-hours."]}}